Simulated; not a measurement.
{"series": "Core levels of the products of the adsorption of the hydrides of Si, P, S and Cl on bare cubic TaN(100), distorted", "what_changes": "the element", "about": "These values are gathered from the members' own records, and the series may have further members that aren't given here. A pair of members is compared in the methods that have both. The methods disagree on it if two put it in opposite orders, each by more than any stated margin, and it's otherwise too close to tell if one is within that margin. Signs are counted likewise. A percentage is null where the mean size is within the margin. Agreement between methods doesn't show that they're right.", "quantities": [{"quantity": "shift of the named atom's line from the free molecule's, in eV", "methods_and_checks": ["Plane-wave PAW DFT in VASP 6.6.1, as the difference of total energies with and without a core hole, corrected on a surface for the hole's periodic images. Each functional takes the same structure, which r²SCAN+rVV10 in our DFT code relaxed, mostly from a learned potential's proposal. Each element's binding energies are tied to one measured line, so the functionals' agreement on their size shows little, and it's their changes between members that test them. The runs have a frozen core, and on our test molecules r²SCAN's 2p shifts of Al, Si, P and S were on average 6 to 7% larger than all-electron PySCF's, by up to 0.6 eV, and some metals' were off by as large a share or more. A small shift whose initial- and final-state parts nearly cancel can be off by a larger one. A member with unlike atoms of an element gives the sort that its note names. Unless the quantity names an element, that atom can be of another element from one member to the next, as the one that binds comes first. Outside metals each face has its own zero, its vacuum level, so a change of binding energy between faces includes that of their potentials, and spectra wouldn't show it as it stands. Members can differ in their site and coverage, and their own records have the known errors."], "members": [{"member": "SiH4", "note": "2p3/2 of Si in SiH2, bonded to 2 H, and to N of the surface; counted from free SiH4's Si bonded to 4 H; its own record has a doubt; its sort is unchecked against measurements. Here the slab is probably too thin or too distorted, so Ta's lines may be off by 0.8 eV, which can be most of a shift, and others are less sure.", "r²SCAN": -3.0, "RPBE": -3.12, "PBEsol": -2.77}, {"member": "H2S", "note": "2p3/2 of S in SH, bonded to H, and to 2 Ta of the surface; counted from free H2S's S bonded to 2 H; its own record has a doubt; its sort is unchecked against measurements. Here the slab is probably too thin or too distorted, so Ta's lines may be off by 0.8 eV, which can be most of a shift, and others are less sure.", "r²SCAN": -4.32, "RPBE": -4.38, "PBEsol": -4.1}, {"member": "HCl", "note": "2p3/2 of Cl, bonded to Ta of the surface; counted from free HCl's Cl bonded to H; its own record has a doubt; its sort is unchecked against measurements. Here the slab is probably too thin or too distorted, so Ta's lines may be off by 0.8 eV, which can be most of a shift, and others are less sure.", "r²SCAN": -5.68, "RPBE": -5.76, "PBEsol": -5.52}], "agreement": {"margin": 0.1, "all methods": {"on_each_member's_sign": {"agree": 3, "disagree": 0}, "on_each_pair's_order": {"agree": 3, "disagree": 0}}, "RPBE against r²SCAN": {"on_each_member's_sign": {"agree": 3, "disagree": 0}, "on_each_pair's_order": {"agree": 3, "disagree": 0}, "mean_difference": -0.0867, "mean_absolute_difference_as_percent_of_the_mean_size": 2.0, "mean_absolute_difference_in_changes_between_members_as_percent_of_their_mean_size": 2.2}, "PBEsol against r²SCAN": {"on_each_member's_sign": {"agree": 3, "disagree": 0}, "on_each_pair's_order": {"agree": 3, "disagree": 0}, "mean_difference": 0.203, "mean_absolute_difference_as_percent_of_the_mean_size": 4.7, "mean_absolute_difference_in_changes_between_members_as_percent_of_their_mean_size": 2.6}}}, {"quantity": "shift from the substrate's own line, of a surface atom that the species has changed, in eV", "methods_and_checks": ["Plane-wave PAW DFT in VASP 6.6.1, as the difference of total energies with and without a core hole, corrected on a surface for the hole's periodic images. Each functional takes the same structure, which r²SCAN+rVV10 in our DFT code relaxed, mostly from a learned potential's proposal. Each element's binding energies are tied to one measured line, so the functionals' agreement on their size shows little, and it's their changes between members that test them. The runs have a frozen core, and on our test molecules r²SCAN's 2p shifts of Al, Si, P and S were on average 6 to 7% larger than all-electron PySCF's, by up to 0.6 eV, and some metals' were off by as large a share or more. A small shift whose initial- and final-state parts nearly cancel can be off by a larger one. A member with unlike atoms of an element gives the sort that its note names. Unless the quantity names an element, that atom can be of another element from one member to the next, as the one that binds comes first. Outside metals each face has its own zero, its vacuum level, so a change of binding energy between faces includes that of their potentials, and spectra wouldn't show it as it stands. Members can differ in their site and coverage, and their own records have the known errors."], "members": [{"member": "SiH4", "note": "1s of surface N bonded to 5 Ta, and to Si of the species; its own record has a doubt; its sort is unchecked against measurements. Here the slab is probably too thin or too distorted, so Ta's lines may be off by 0.8 eV, which can be most of a shift, and others are less sure.", "r²SCAN": -0.49, "RPBE": -0.47, "PBEsol": -0.46}, {"member": "H2S", "note": "4f7/2 of surface Ta bonded to 5 N, and to S of the species; its own record has a doubt; its sort is unchecked against measurements. Here the slab is probably too thin or too distorted, so Ta's lines may be off by 0.8 eV, which can be most of a shift, and others are less sure.", "r²SCAN": -0.27, "RPBE": -0.3, "PBEsol": -0.31}, {"member": "HCl", "note": "4f7/2 of surface Ta bonded to 5 N, and to Cl of the species; its own record has a doubt; its sort is unchecked against measurements. Here the slab is probably too thin or too distorted, so Ta's lines may be off by 0.8 eV, which can be most of a shift, and others are less sure.", "r²SCAN": 0.1, "RPBE": 0.04, "PBEsol": 0.02}], "agreement": {"margin": 0.1, "all methods": {"on_each_member's_sign": {"agree": 2, "disagree": 0, "too_close_to_tell": 1}, "on_each_pair's_order": {"agree": 3, "disagree": 0}}, "RPBE against r²SCAN": {"on_each_member's_sign": {"agree": 2, "disagree": 0, "too_close_to_tell": 1}, "on_each_pair's_order": {"agree": 3, "disagree": 0}, "mean_difference": -0.0233, "mean_absolute_difference_as_percent_of_the_mean_size": 12.8, "mean_absolute_difference_in_changes_between_members_as_percent_of_their_mean_size": 13.6}, "PBEsol against r²SCAN": {"on_each_member's_sign": {"agree": 2, "disagree": 0, "too_close_to_tell": 1}, "on_each_pair's_order": {"agree": 3, "disagree": 0}, "mean_difference": -0.03, "mean_absolute_difference_as_percent_of_the_mean_size": 17.4, "mean_absolute_difference_in_changes_between_members_as_percent_of_their_mean_size": 18.6}}}]}